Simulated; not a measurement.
{"formula": "TaCrB4", "space_group": "Immm", "property": "altermagnetism and spin splitting", "method": {"name": "r²SCAN", "program": "dft", "known_error": "Its classing of a given order agreed with a second analysis for all 137 antiferromagnets in our tests, so it is as sure as the calculated order and structure."}, "notes": ["The values leave out spin–orbit coupling.", "The remaining notes are on the crystal's structure and ground state.", "r²SCAN puts the magnetic metals Cr, Fe and Co too low in energy beside many of their compounds, so one that has been made can seem unstable, most of all where that element is among its competing phases.", "r²SCAN can give a metal moments that are too large, or that the real one lacks, and can choose the wrong order."], "caution": "The crystal's structure or ground state is in some doubt; see the notes after the results.", "structure": {"cell": {"a": 3.035, "b": 5.266, "c": 6.507}, "sites": [["Ta", "2a", 0, 0, 0], ["Cr", "2c", 0.5, 0.5, 0], ["B", "8l", 0, 0.3323, 0.2476]], "relaxed_in": "r²SCAN", "starting_structure": "a calculated one from the Open Quantum Materials Database"}, "values": {"is_altermagnet": false, "largest_spin_moment_within_a_sphere_μB": 2.42}, "ground_state": {"method": "r²SCAN", "program": "dft", "energy_above_hull_meV_per_atom": 51, "magnetic_order": "antiferromagnetic"}, "notes_on_the_results": {"notes": ["In the calculated order, spins are parallel out to 3.04 Å, and opposed in half of the Cr–Cr pairs at 4.45 Å and in all at 5.27 Å. The real crystal's pattern can be another.", "It isn't an altermagnet, since a translation takes one spin's atoms to the other's, which makes the two spins' bands the same at every k-point. None of the orders that were searched is one.", "The remaining notes are on the crystal's structure and ground state.", "Another structure of this formula, one from the Materials Project in space group P6/mmm, lies 44 meV per atom below the crystal.", "In its magnetic order, a distortion strains the crystal by up to 0.2%, which is averaged out in the structure that is given."]}}